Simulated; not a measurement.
{"formula": "Hf6CoSb2", "space_group": "P-62m", "property": "relaxed structure and formation energy", "method": {"name": "r²SCAN", "program": "dft", "known_error": "On compounds other than oxides and halides in our tests, it missed measured formation enthalpies by 0.06 eV per atom and volumes by 1.6% on average. Its competing phases and elements may have used any of our builds. Put on one zero, their energies agreed within 0.13 meV per atom in nine of ten, but about one magnetic run in fifty ended in another state."}, "notes": ["A learned potential took the relaxation's first steps, and DFT finished it. No distortion of lower symmetry was looked for, except any that an order of spins or orbitals brings, so the crystal may be unstable against one.", "The values with spin–orbit coupling rest on a further run, with no atom moved. All the others leave it out.", "The hull is built from a list of measured and predicted phases of these elements, in the same method. Most of those were relaxed by a learned potential and then loosely by DFT, which in a few left the potential's cell as it was.", "In our tests the cohesive energies of 22 transition metals missed by 0.4 eV per atom on average, and a compound carries its elements' errors in proportion.", "The states at the Fermi level are averaged over about 0.1 eV.", "A label such as Hf1 counts that element's sites, in the structure's order.", "Our list of phases has no other structure of this formula, so none was compared.", "The relaxed crystal is itself among the listed phases, one from the Materials Project.", "r²SCAN puts the magnetic metals Cr, Fe and Co too low in energy beside many of their compounds, so one that has been made can seem unstable, most of all where that element is among its competing phases. In our tests, the formation energies of CoSb, Co₂P, Zr₂Co, HfCo₂, FeGe, FeSi and Cr₃Si lay about 0.1 to 0.2 eV per atom above measured ones, but those of Pt's alloys with Cr or Fe (CrPt₃, FePt, FePt₃ and Fe₃Pt) lay about as far below."], "values": {"formation_energy_eV_per_atom": -0.511, "energy_above_hull_meV_per_atom": 0, "cohesive_energy_eV_per_atom": 5.84, "band_gap_eV": 0.0, "states_at_fermi_level_per_eV_per_atom": 0.54, "unenhanced_sommerfeld_coefficient_mJ_per_K2_per_mol_of_atoms": 1.27, "density_g_per_cm3": 12.42, "volume_Å3_per_atom": 20.4, "magnetic_order": "none", "formation_energy_with_spin_orbit_eV_per_atom": -0.515, "band_gap_with_spin_orbit_eV": 0.0, "states_at_fermi_level_with_spin_orbit_per_eV_per_atom": 0.54, "dimensions_of_bonding": 3, "is_polar": false, "nearest_neighbours_Å": {"Hf–Co": 2.56, "Hf–Sb": 2.96}, "neighbours": {"Hf1": "4 Sb at 2.96 Å, 1 Co at 3.06 Å and 8 Hf (4 at 3.21, 2 at 3.32 and 2 at 3.57 Å)", "Hf2": "2 Co at 2.56 Å (88° apart), 2 Sb at 3.00 Å and 10 Hf at 3.19 to 3.57 Å", "Co": "9 Hf (6 at 2.56 and 3 at 3.06 Å)", "Sb": "9 Hf (6 at 2.96 and 3 at 3.00 Å)"}, "shortest_distances_of_other_pairs_Å": {"Co–Co": 3.57, "Sb–Sb": 3.57}, "lowest_mixture_of_other_formulas": [{"formula": "Hf3Sb", "space_group": "I-4", "share_of_atoms": 0.741, "formation_energy_eV_per_atom": -0.439, "structure_is_from": "the Materials Project"}, {"formula": "HfCo", "space_group": "Pm-3m", "share_of_atoms": 0.148, "formation_energy_eV_per_atom": -0.412, "structure_is_from": "the Materials Project"}, {"formula": "HfCoSb", "space_group": "F-43m", "share_of_atoms": 0.111, "formation_energy_eV_per_atom": -0.693, "structure_is_from": "OQMD"}], "energy_above_that_mixture_meV_per_atom": -48}, "structure": {"cell": {"a": 7.704, "c": 3.572}, "sites": [["Hf", "3f", 0.3977, 0, 0], ["Hf", "3g", 0.7613, 0, 0.5], ["Co", "1a", 0, 0, 0], ["Sb", "2d", "1/3", "2/3", 0.5]], "relaxed_in": "r²SCAN", "before_relaxation": {"source": "a calculated one from the Materials Project", "space_group": "P-62m", "cell": {"a": 7.702, "c": 3.556}, "sites": [["Hf", "3f", 0.3976, 0, 0], ["Hf", "3g", 0.761, 0, 0.5], ["Co", "1a", 0, 0, 0], ["Sb", "2d", "1/3", "2/3", 0.5]]}}, "notes_on_the_results": {"notes": ["The formation energy is relative to hcp Hf, ferromagnetic fcc Co (lower in r²SCAN than its usual form) and rhombohedral Sb.", "No lower state came from starting with parallel or opposed spins."]}, "run_times": {"relaxation_and_ground_state": ["r²SCAN single point, 8 runs: from 16 s (9 atoms, 250 k-points, light settings) to 80 s (18 atoms, 5×5×5 k-mesh, spin-polarised, light settings) on 4 vCPUs, summing to 4.5 min.", "r²SCAN single point, 2 runs (18 atoms, 180 k-points, spin-polarised, light settings): 54 to 66 s each on 16 vCPUs (AMD EPYC).", "r²SCAN relaxation (9 atoms, 275 k-points, 6 steps): 19 s on 16 vCPUs (Intel Xeon).", "r²SCAN single point with band energies (9 atoms, 275 k-points, bands at 132 k-points): 38 s on 4 vCPUs (Intel Xeon 6975P-C).", "r²SCAN single point with density of states (9 atoms, 128 k-points, 1,024-point k-mesh for the density of states): 36 s on 4 vCPUs (Intel Xeon 6975P-C).", "r²SCAN+SOC single point with density of states (9 atoms, 128 k-points, 1,024-point k-mesh for the density of states): 2.3 min on 4 vCPUs (Intel Xeon Platinum 8124M).", "Together these used 69 vCPU-minutes."]}}